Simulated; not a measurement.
{"formula": "EuSn", "space_group": "Cmcm", "property": "orbital make-up of the electronic states", "method": {"name": "r²SCAN, with Löwdin's projections of the states", "program": "our DFT code", "known_error": "In our tests on 61 crystals, our DFT code and VASP agreed within 0.05 eV on a centre and 1 point on a share nine times in ten, but another choice of orbitals often changes a share by 10 to 60% of itself, and typically moves a centre by 0.1 eV, or by 0.3 for an early metal's d and 0.7 for a metal's p."}, "notes": ["Our DFT code projects the states on free atoms' orbitals, made orthogonal by Löwdin's method, and our own script averages over energy, so counts and shares are approximate.", "A shell's centre is the mean energy of the middle 80% of its filled states, over all its element's atoms, and its marks are the means around their 10% and 90% points. Its count includes its share of the bonds, so a formally empty shell has one too.", "Energies are from the Fermi level, and states are counted down to −12 eV, or −17 for Eu 5d, Sn 5s and Sn 5p. A shell may have gaps between its marks, so its centre is a mean and needn't be a level. Weight in a distant band can pull a mark far out, and the centre too.", "Densities of states are of both spins, and are converged to about 5%, except beside narrow peaks and in dips. Those at the Fermi level are averaged over about 0.1 eV, so beside a steep edge they take in its tail.", "The rest of the states lies in shells that aren't named, such as most elements' outer s, or in no orbital, as between the atoms. Most metals' empty p shells aren't projected on, so their neighbours' counts and shares take in part of that weight.", "The d shell of Eu is wide enough to take in part of the neighbours' states, so its weight in the filled states and at the Fermi level can be too high.", "These states are calculated without spin–orbit coupling, which would split Eu 4f and Sn 5p.", "The remaining notes are on the crystal's structure and ground state.", "r²SCAN puts Eu's filled 4f levels too high, which narrows the gap of a compound of divalent Eu or closes it, and its volume can be 5% too small.", "r²SCAN can choose the wrong magnetic order in a metal."], "caution": "The crystal's structure or ground state is in some doubt; see the notes after the results.", "values": {"filled_shells": {"Eu 5d": {"electrons_per_atom": 1.5, "centre_eV": -2.27, "lower_mark_eV": -7.3, "upper_mark_eV": -0.3}, "Eu 4f": {"electrons_per_atom": 6.9, "centre_eV": -0.31, "lower_mark_eV": -0.4, "upper_mark_eV": -0.2}, "Sn 5s": {"electrons_per_atom": 1.3, "centre_eV": -7.28, "lower_mark_eV": -9.0, "upper_mark_eV": -4.7}, "Sn 5p": {"electrons_per_atom": 2.8, "centre_eV": -2.04, "lower_mark_eV": -4.8, "upper_mark_eV": -0.8}}, "states_at_the_fermi_level_per_eV_per_atom": 0.68, "mean_states_per_eV_per_atom_in_ranges_from_the_fermi_level": {"−1.5 to 0 eV": 2.83, "−0.3 to 0 eV": 5.22, "0 to 0.3 eV": 0.5, "0 to 1.5 eV": 0.55}, "shares_at_the_fermi_level_percent": {"Eu 4f": 45, "Eu 5d": 37, "Sn 5p": 15, "Sn 5s": 1, "the rest": 2}, "states_at_the_fermi_level_per_eV_per_atom_of_its_element": {"Eu 5d": 0.5, "Eu 4f": 0.61, "Sn 5s": 0.008, "Sn 5p": 0.21}}, "structure": {"cell": {"a": 4.908, "b": 11.827, "c": 4.443}, "sites": [["Eu", "4c", 0, 0.1352, 0.25], ["Sn", "4c", 0, 0.4185, 0.25]], "relaxed_in": "r²SCAN", "starting_structure": "a calculated one from the Materials Project"}, "ground_state": {"method": "r²SCAN", "program": "our DFT code", "energy_above_hull_meV_per_atom": 0, "magnetic_order": "ferromagnetic"}, "notes_on_the_results": {"notes": ["Within 1.5 eV of the Fermi level the density of states, per eV and atom and averaged over about 0.1 eV, is highest (14.48) at −0.30 eV. It stays above half of that from −0.42 to −0.18 eV. Within 1.5 eV of the Fermi level it is lowest (0.42) at +0.40 eV.", "The remaining notes are on the crystal's structure and ground state.", "Spin–orbit coupling takes the ground state's density of states at the Fermi level from 0.68 to 1.29 per eV per atom. So large a change may come from a sharp peak, and is then unreliable."]}, "run_times": {"this_property": ["Our DFT code, r²SCAN single point with density of states (4 atoms, 8×8×8 k-mesh, 15×15×15 k-mesh for the density of states, spin-polarised): 43 s on 16 vCPUs (AMD EPYC)."]}}